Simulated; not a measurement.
{"formula": "Ni3C", "space_group": "R-3c", "property": "Raman spectrum", "method": {"name": "harmonic modes at Γ, from force constants by perturbation theory in r²SCAN", "program": "The DFT code, with our own scripts for the modes and their symmetries", "known_error": "In our tests on 8 metals, half of 23 measured Raman lines were met within 2.1%, but three were 13 to 15% off."}, "notes": ["The lines' areas aren't calculated.", "The k-points can move a metal's low modes far: in our tests a denser mesh raised one by half in one metal, and made a large imaginary one real in another."], "caution": "Some of these results are doubtful; see the notes after them.", "structure": {"cell": {"a": 4.552, "c": 12.815}, "sites": [["Ni", "18e", 0.3274, 0, 0.25], ["C", "6b", 0, 0, 0]], "relaxed_in": "r²SCAN", "starting_structure": "a calculated one from the Materials Project"}, "values": {"lines_allowed_by_symmetry": 4, "strongest_line_cm-1": null, "strongest_line_percent_of_area": null, "strongest_line_efficiency_1e-9_per_cm_per_sr": null, "total_efficiency_1e-9_per_cm_per_sr": null, "lines": [{"frequency_cm-1": 141, "symmetry": "Eg", "kinetic_energy_and_motion": "Ni 100%"}, {"frequency_cm-1": 225, "symmetry": "Eg", "kinetic_energy_and_motion": "Ni 100%"}, {"frequency_cm-1": 232, "symmetry": "A1g", "kinetic_energy_and_motion": "Ni 100%"}, {"frequency_cm-1": 248, "symmetry": "Eg", "kinetic_energy_and_motion": "Ni 100%"}], "optical_modes_by_where_symmetry_allows_them": {"Raman": "A1g + 3Eg", "infrared": "2A2u + 4Eu", "neither Raman nor infrared": "2A1u + 2A2g"}}, "ground_state": {"method": "r²SCAN", "program": "dft", "energy_above_hull_meV_per_atom": 76, "magnetic_order": "none"}, "notes_on_the_results": {"notes": ["In r²SCAN the crystal has no gap, so any laser would be in resonance.", "A separate calculation of its harmonic spectrum, by frozen waves, found no imaginary mode at its own wavevectors."]}, "run_times": {"this_property": ["r²SCAN DFPT Γ-point phonons with their ground state (8 atoms, 11×11×11 k-mesh): 9.4 min on 16 vCPUs (AMD EPYC)."]}}